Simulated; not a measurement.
{"formula": "CsK2Mg2F7", "space_group": "I4/mmm", "property": "electric field gradients and quadrupole couplings", "method": {"name": "r²SCAN", "program": "dft", "known_error": "In our tests on 74 crystals, 83 quadrupole couplings of various elements lay typically 10% from the measured ones, and within 25% four times in five, though small ones can be far off."}, "notes": ["The gradients are for atoms at rest. Vzz is the tensor's principal value of largest size. A coupling is the size of eQVzz/h, for the isotope's tabulated quadrupole moment Q (Stone, IAEA, INDC(NDS)-0833, 2021). A site's number counts its element's sites in the structure's order.", "The remaining notes are on the crystal's structure and ground state.", "The gap of a halide in r²SCAN is typically 25 to 35% too narrow, by our tests."], "structure": {"cell": {"a": 4.071, "c": 21.536}, "sites": [["Cs", "2a", 0, 0, 0], ["K", "4e", 0, 0, 0.1877], ["Mg", "4e", 0, 0, 0.4002], ["F", "2b", 0, 0, 0.5], ["F", "4e", 0, 0, 0.3088], ["F", "8g", 0, 0.5, 0.1011]], "relaxed_in": "r²SCAN", "starting_structure": "a calculated one, made by putting other elements into a structure from the Materials Project or the Crystallography Open Database and relaxing it with the learned potential PET-OMat"}, "values": {"sites": {"Cs": {"Vzz_1e21_V_per_m2": 1.75, "asymmetry": 0.0, "isotope": "133Cs", "quadrupole_coupling_size_MHz": 0.145, "highest_NQR_line_MHz": 0.031}, "K": {"Vzz_1e21_V_per_m2": -1.06, "asymmetry": 0.0, "isotope": "39K", "quadrupole_coupling_size_MHz": 1.55, "highest_NQR_line_MHz": 0.774}, "Mg": {"Vzz_1e21_V_per_m2": -0.122, "asymmetry": 0.0, "Vzz_axis": "along c (towards a neighbouring F)", "isotope": "25Mg", "quadrupole_coupling_size_MHz": 0.587, "highest_NQR_line_MHz": 0.176}, "F1": {"Vzz_1e21_V_per_m2": 6.82, "asymmetry": 0.0}, "F2": {"Vzz_1e21_V_per_m2": 1.97, "asymmetry": 0.0}, "F3": {"Vzz_1e21_V_per_m2": 5.47, "asymmetry": 0.03}}}, "ground_state": {"method": "r²SCAN", "program": "dft", "energy_above_hull_meV_per_atom": 42, "magnetic_order": "none"}, "run_times": {"this_property": ["r²SCAN single point with electric field gradients (12 atoms, 243 k-points): 13 s on 4 vCPUs (Intel Xeon)."]}}